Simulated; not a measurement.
{"fragment": "CH3I", "formula": "CH3I", "face": "CoSi(100)", "about": "Part of a network of reactions for the thermal atomic layer deposition of CoSi on itself. The slab was cut from the crystal at rev-vdW-DF2's lattice (a = 4.419 Å), and is 7.5 Å thick, with its lowest 50% of atoms held and Co and Si outermost. In rev-vdW-DF2 it had the lowest surface energy, by only 1 to 3%, of 29 endings of 6 low-index faces that aren't polar, each in its smallest cell, at chemical potentials midway between those of the film's equilibria with its two neighbouring solids. In rev-vdW-DF2's tests of this slab with Cl, CO and an adatom, a finer k-mesh than the energies' moved an energy of adsorption by up to 0.008 eV (0.5%), a wider cell (where the site was the same) by 0.005 eV (0.3%), and more held layers by 0.01 eV (0.7%), where the percentages are of those energies' mean size. The clean slab has no moment in rev-vdW-DF2, but r²SCAN+rVV10 has a magnetic state that is 20 meV an atom lower, which isn't used.", "method": "Plane-wave PAW DFT. rev-vdW-DF2 made the structures and vibrations, from starts that learned potentials proposed, and r²SCAN+rVV10, optB88-vdW and RPBE are single points on those structures. optB88-vdW is close kin to rev-vdW-DF2, so their agreement shows little, and RPBE has no dispersion, so it binds large fragments too weakly. A star marks what is adsorbed. Each fragment is alone in its cell on a clean face, where a film that grows is crowded and rough. Energies are electronic, with no zero-point energy unless they say so. The slab is Co48Si48, with its lowest 48 atoms held, in a cell of 1.17 nm² by 25 Å, with a dipole correction. Its k-mesh is 2×2 shifted for structures and 3×3 for energies, which are extrapolated from a Gaussian smearing of 0.2 eV. Each energy had a search for lower electronic states. rev-vdW-DF2's also tested for a magnet, and the other methods have spin only where it found one. Free molecules and solids were relaxed in rev-vdW-DF2 too, in cells and meshes of their own, and each method has one cutoff for them and the slab. Atoms count as bonded within 1.22 times the sum of their covalent radii plus 0.1 Å, and hollows of different stacking aren't told apart. Wavenumbers are with the slab held still, so by the reduced mass the stretch of a bond to one of its atoms is too low, by up to about half where that atom is much the lighter.", "search": "The learned potential PET-MAD relaxed 40 starts, which were made by docking it at random sites. It then tried 16 changes to the lowest. Another learned potential relaxed 96 more starts. DFT relaxed 5 of the proposed structures.", "known_errors": ["Against 9 binding energies of H, O and small molecules on Ru, Rh and Ir, derived from measurements, the mean absolute error was 0.33 eV (29% of the mean size) in rev-vdW-DF2, 0.49 (43%) in r²SCAN+rVV10, 0.33 (29%) in optB88-vdW and 0.29 (25%) in RPBE. In rev-vdW-DF2, all of them were too strong. RPBE's error is mostly that of NH₃ and two alkanes, which it binds too weakly or not at all. In rev-vdW-DF2, 7 differences between them of over 0.2 eV (0.61 on average) were 25% off, and 100% had the right sign. So rev-vdW-DF2 missed our pass mark (0.2 eV and 25%, with differences under 50% off and 85% right in sign). Trends between faces are barely tested. No measured case had a halogen, a precursor or a large ligand, or was on Mo or a compound.", "A random 75 early fragments were searched again, about three times as hard and from another seed. In rev-vdW-DF2 that found a state over 0.1 eV lower (3% of a mean formation energy) in 6 of them, by at most 0.8 eV. The larger ones among them had had about 50 to 65 starts on PET-MAD, where later ones have 112."], "adsorption_energy_eV": {"reaction": "CH3I(g) → CH3I*", "rev-vdW-DF2": -1.03, "r²SCAN+rVV10": -1.14, "optB88-vdW": -1.05, "RPBE": -0.37, "range": "0.77 eV, 86% of their mean size (0.11 eV without RPBE)", "signs": "agree"}, "formation_energy_eV": {"reaction": "CH4(g) + HI(g) → CH3I* + H2(g)", "rev-vdW-DF2": -0.37, "r²SCAN+rVV10": -0.41, "optB88-vdW": -0.42, "RPBE": 0.37, "range": "0.79 eV, 201% of their mean size (0.05 eV without RPBE)", "signs": "differ, but only by RPBE's"}, "desorption": {"about": "Whole, by detailed balance with an ideal gas, assuming that every collision sticks with no barrier, on 15 sites a nm². It may react sooner. The adsorbate's atoms vibrate harmonically on a rigid slab, with imaginary modes and those under 50 cm⁻¹ raised to that, which understates the entropy of what is loosely bound.", "°C": [200, 300, 400], "rev-vdW-DF2_zero_point_change_on_adsorbing_eV": 0.02, "free_energy_of_adsorption_at_10_Pa_eV": {"rev-vdW-DF2": [0.1, 0.33, 0.55], "r²SCAN+rVV10": [-0.01, 0.22, 0.44], "optB88-vdW": [0.09, 0.31, 0.53], "RPBE": [0.77, 0.99, 1.21]}, "log10_rate_constant_per_s": {"rev-vdW-DF2": [4.9, 6.7, 7.9], "r²SCAN+rVV10": [3.8, 5.7, 7.0], "optB88-vdW": [4.8, 6.5, 7.7], "RPBE": [12.0, 12.5, 12.8], "range": [8.2, 6.8, 5.8], "range_without_RPBE": [1.1, 1.0, 0.9]}}, "in_rev-vdW-DF2": {"bonded": "I to 1 Co", "bonds_to_the_slab_Å": {"I5–Co(s)": [2.55]}, "own_bonds_Å": {"C1–H2": 1.09, "C1–H3": 1.09, "C1–H4": 1.09, "C1–I5": 2.17}, "bader_charge_e": 0.11, "bader_charges_e": {"C1": -0.17, "H2": 0.05, "H3": 0.06, "H4": 0.05, "I5": 0.12}, "work_function_eV": {"clean": 4.79, "with_it": 4.22}, "d_band_centre_of_the_bonded_atoms_when_clean_eV": -1.05, "largest_move_of_a_slab_atom_Å": 0.12, "wavenumbers_cm-1": "28 42 46 97 103 136 478 851 857 1209 1393 1401 2970 3083 3099", "poses_and_their_eV_above_it_on_the_structures_mesh": [["I to 1 Co", 0.0], ["I to 1 Co", 0.04]], "structure_Å": "C1 0.00 0.00 3.14; H2 0.84 0.61 2.81; H3 -0.92 0.26 2.61; H4 -0.12 0.01 4.23; I5 0.47 -2.05 2.59; Co(s) 0.22 -2.13 0.05"}, "run_times": ["a search for a fragment's poses with the learned potential PET-MAD (101 atoms): 330 s on 16 vCPUs (AMD EPYC).", "relaxations with a learned potential, and not DFT (101 atoms): 21 s on one shared H100.", "rev-vdW-DF2 relaxation of a slab, 6 runs (96 to 101 atoms): 26 to 305 s each on 16 vCPUs (AMD EPYC).", "rev-vdW-DF2 single point on a slab, with a search for lower electronic states, 3 runs (96 to 101 atoms): 18 to 887 s each on 16 vCPUs (AMD EPYC, Intel Xeon).", "r²SCAN+rVV10 single point on a slab, with a search for lower electronic states, 2 runs (96 to 101 atoms): 149 to 173 s each on 16 vCPUs (AMD EPYC).", "optB88-vdW single point on a slab, with a search for lower electronic states, 2 runs (96 to 101 atoms): 42 to 88 s each on 16 vCPUs (AMD EPYC).", "RPBE single point on a slab, with a search for lower electronic states, 2 runs (96 to 101 atoms): 36 to 58 s each on 16 vCPUs (AMD EPYC).", "rev-vdW-DF2 force constants of an adsorbate by finite differences in the DFT code (101 atoms): 752 s on 16 vCPUs (AMD EPYC)."]}